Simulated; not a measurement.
{"formula": "CdCr2S4", "space_group": "Fd-3m", "property": "the electronic and static permittivities, Born charges and optical vibrations at Γ", "method": {"name": "the dielectric response, starting from the crystal as relaxed in r²SCAN", "program": "our DFT code", "run_in": "PBEsol+U", "as_run": ["Perturbation theory here doesn't take r²SCAN with spin, so the crystal was relaxed again in PBEsol+U, with a U of 2.8 eV on Cr. Its cell is then 1.7% smaller, and its gap on the k-mesh is 1.04 eV."], "by_quantity": ["birefringence: PBEsol+U, of the electrons alone, at long wavelengths, on the crystal relaxed again in that, with a U of 2.8 eV on Cr; in size", "electronic permittivity, static permittivity: PBEsol+U, on the crystal relaxed again in that, with a U of 2.8 eV on Cr", "refractive index: PBEsol+U, of the electrons alone, at long wavelengths, on the crystal relaxed again in that, with a U of 2.8 eV on Cr"], "in_general": "Perturbation theory gives the electronic permittivity and Born charges, without dispersion corrections. Where it can't take the ground state's functional, the crystal is relaxed in another. Harmonic vibrations give the ions' part. Against measurements, r²SCAN's electronic permittivity was typically 5% off (HSE06's 2%), at worst 31% high or 66% low, and the top frequency 3%. Across 120 crystals, r²SCAN's static permittivity was typically 4% off below 20, and 21% above. Our DFT code gives the electrons' response and force constants. A repeat uses VASP. Our own scripts take slopes where VASP gives only forces or Berry phases, impose symmetry and sum rules, find the modes, and apply Gonze and Lee's formulas.", "caveats": ["In our tests on other crystals, without a U, PBEsol's electronic permittivity was typically 10% above measurement, and more at narrow gaps."]}, "notes": ["Our DFT code calculated the response to a field and the vibrations at Γ by perturbation theory in PBEsol+U, for the relaxed crystal, in its magnetic order."], "structure": {"origin_choice": 2, "cell": {"a": 10.284}, "sites": [["Cd", "8a", 0.125, 0.125, 0.125], ["Cr", "16d", 0.5, 0.5, 0.5], ["S", "32e", 0.2652, 0.2652, 0.2652]], "relaxed_in": "r²SCAN", "starting_structure": "a measured one from the Crystallography Open Database"}, "values": {"electronic_permittivity": 9.35, "static_permittivity": 11.6, "refractive_index": 3.058, "birefringence": 0, "lowest_optical_vibration_at_Γ_in_cm⁻¹": 95, "highest_vibration_at_Γ_without_the_longitudinal_shift_in_cm⁻¹": 374, "highest_vibration_at_Γ_with_the_longitudinal_shift_in_cm⁻¹": 380}, "notes_on_the_results": {"notes": ["Perturbation theory here doesn't take r²SCAN with spin, so the crystal was relaxed again in PBEsol+U, with a U of 2.8 eV on Cr. Its cell is then 1.7% smaller, and its gap on the k-mesh is 1.04 eV. In our tests on other crystals, without a U, PBEsol's electronic permittivity was typically 10% above measurement, and more at narrow gaps.", "Electronic permittivity ε∞, with the ions held: 9.35. Well below the gap and above the vibrations, the mean gives a refractive index of 3.058.", "Born charges in e, as means over directions: Cd +2.18, Cr +1.90 (principal values +1.17, +1.17 and +3.38), S −1.50.", "Static permittivity, with the ions free and the cell held: 11.6. Of the 2.29 that the ions add to the mean, 1.20 comes from the vibration at 335 cm⁻¹ (kinetic energy 54% Cr and 46% S), 0.67 from that at 101 cm⁻¹ (52% Cd, 25% S and 23% Cr) and 0.25 from that at 371 cm⁻¹ (63% S and 35% Cr). The polar vibrations' mean frequency, weighted by what each adds and taken over inverse squares, is 168 cm⁻¹.", "Optical vibrations at Γ, without the longitudinal shift, in cm⁻¹: 95 (×3), 101* (×3), 123 (×3), 201 (×2), 234 (×3), 239* (×3), 251 (×2), 268 (×3), 301, 305 (×2), 312 (×3), 333 (×3), 335* (×3), 371* (×3), 374, 374. Those marked * are infrared-active. The lowest one's kinetic energy is 92% Cd, and the highest one's 100% S. With the field that a long polar wave brings, the highest frequency in any direction is 380 cm⁻¹, and that vibration's kinetic energy is 62% S and 36% Cr."]}, "run_times": {"this_calculation": ["Our DFT code, PBEsol+U single point, 2 runs (14 atoms, spin-polarised): 20 s (4×4×4 k-mesh) and 30 s (5×5×5 k-mesh) on 4 vCPUs (AMD EPYC).", "Our DFT code, PBEsol+U relaxation (14 atoms, 4×4×4 k-mesh, spin-polarised, 4 steps): 61 s on 4 vCPUs (AMD EPYC).", "Our DFT code, PBEsol+U single point with band energies, 3 runs (14 atoms, 5×5×5 k-mesh, spin-polarised): from 27 s (bands at 6 k-points) to 35 s (bands at 21 k-points) on 4 vCPUs, summing to 94 s.", "Our DFT code, PBEsol+U DFPT Γ-point phonons, permittivity and Born charges with their ground state (14 atoms, 5×5×5 k-mesh, 8×8×8 k-mesh for the field's response in a reduced basis, spin-polarised): 6.3 min on 16 vCPUs (Intel Xeon).", "Together these used 1.9 vCPU-hours."]}}